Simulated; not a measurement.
{"material": "amorphous Al₆₀Sc₂₁Si₁₄Hf₅ oxynitride with 31% N", "family": "amorphous high-κ oxides", "design": {"base": "Al", "second": "Hf", "second_percent": 5, "third": "Sc", "third_percent": 21, "fourth": "Si", "fourth_percent": 14, "nitrogen": 31}, "nominal_atomic_percent": {"Al": 25.2, "Hf": 2.1, "N": 17.98, "O": 40.02, "Sc": 8.82, "Si": 5.88}, "method": "One cell of this glass, which learned potentials quenched from the melt and DFT then relaxed. One cell's values scatter about the glass's. Springs kept the hot anions from pairing. So fast a quench leaves more disorder than a real glass has, and the composition may really crystallise or unmix. VASP then calculated the cells in r²SCAN+rVV10 at one k-point, without spin. A cell counts as relaxed if no force is over 0.15 eV/Å. A learned potential proposes how the ions follow a strain or a field, and directions in which it slides are pinned. That can leave one cell's modulus a fifth too high. The moduli are Voigt's averages, an upper bound. Neighbours are counted within 1.32 times the cation's usual distance to its three nearest anions, and their means are over the cations. The mean bond length averages each kind of bond's median. The formation energy is from the elements' crystals and molecules, whose runs had their own cutoff and k-meshes, with no correction. The electrons' responses are plain r²SCAN's. The spectrum is of independent electrons on a finer mesh, with the empty bands raised by HSE06's shift. Tauc's line is fitted where α is 30,000 to 200,000 per cm, and no gap is given where it ends well below the cells' lowest transitions. The index is at 633 nm, from ε∞ in a finite field, with that spectrum's dispersion.", "check_against_measurements": {"summary": "Against measurements on dense films and bulk glasses of oxides and oxynitrides, this method's mean error, and its root-mean-square error in a change, were: density 1% low and 5% (45 cases); Young's modulus 18% low and 21% (29 cases); index 1% high and 3% (34 cases); dielectric constant κ 3% low and 37% (76 cases); Tauc gap 13% low and 23% (31 cases, and 1 with no value). Over amorphous materials of all sorts, they were 1% high and 2% for 50 bond lengths, and 1% high and 13% for 53 coordination numbers. No formation energy or thermal conductivity was compared.", "properties": {"density": {"bar": "met", "least_change_taken_as_resolved": "12%"}, "Young's modulus": {"bar": "missed, with an error in a change of 21% (23% among films), against a bar of 11% and 64% for predicting no change", "least_change_taken_as_resolved": "26%"}, "refractive index": {"bar": "missed, with an error in a change of 4.1% among films, against a bar of 3.5% and 19% for predicting no change", "least_change_taken_as_resolved": "7%"}, "dielectric constant κ": {"bar": "missed, with an error in a change of 37% (45% among films), against a bar of 15% and 90% for predicting no change", "least_change_taken_as_resolved": "57%"}, "Tauc gap": {"bar": "missed, with an error in a change of 23%, against a bar of 9% and 39% for predicting no change", "least_change_taken_as_resolved": "26%"}, "mean bond length": {"bar": "missed, with an error in a change of 2.7% among films, against a bar of 2% and 22% for predicting no change", "least_change_taken_as_resolved": "4%"}, "mean coordination number": {"bar": "missed, with an error in a change of 13% (15% among films), against a bar of 10% and 69% for predicting no change", "least_change_taken_as_resolved": "17%"}}}, "atoms_in_the_cell": {"Al": 25, "Hf": 2, "N": 18, "O": 40, "Sc": 9, "Si": 6}, "density_g_per_cm3": 3.623, "youngs_modulus_gpa": 150.774, "mean_coordination": 4.762, "mean_bond_length_angstrom": 1.923, "formation_energy_ev_per_atom": -2.654, "static_dielectric_constant": 12.812, "refractive_index": 1.944, "tauc_gap_ev": 4.445, "bulk_modulus_gpa": 115.879, "shear_modulus_gpa": 58.752, "electronic_dielectric_constant": 3.664, "hse06_gap_between_levels_at_gamma_ev": 4.417, "failures": [], "structure_from_the_learned_potential": {"cubic_cell_side_angstrom": 10.468, "positions_angstrom": {"Al": [[6.723, 6.915, 6.174], [5.749, 4.437, 5.175], [10.294, 7.315, 3.328], [0.099, 2.243, 3.038], [8.576, 4.986, 4.999], [3.745, 6.431, 6.297], [9.806, 10.121, 5.011], [4.972, 9.906, 0.148], [4.606, 1.119, 4.793], [3.669, 2.157, 9.369], [0.347, 10.453, 7.685], [1.51, 2.126, 5.366], [7.128, 7.536, 3.298], [1.596, 8.274, 6.185], [8.197, 3.11, 1.408], [5.586, 6.681, 0.838], [4.295, 9.073, 3.238], [4.788, 1.42, 1.847], [1.097, 2.897, 7.986], [10.413, 1.962, 10.117], [1.672, 6.583, 8.582], [6.945, 10.313, 3.102], [4.062, 6.122, 3.596], [5.93, 1.884, 7.47], [3.037, 3.501, 3.499]], "Hf": [[0.024, 8.914, 0.05], [2.141, 6.915, 1.334]], "N": [[6.143, 8.305, 0.242], [0.412, 8.53, 4.683], [9.46, 9.583, 6.814], [0.682, 8.653, 1.885], [1.818, 5.262, 9.93], [5.868, 6.225, 2.535], [4.193, 3.864, 9.933], [6.378, 3.564, 1.264], [7.216, 4.277, 3.99], [3.238, 7.65, 2.9], [9.006, 7.367, 0.178], [6.4, 8.278, 7.331], [8.019, 5.614, 6.689], [0.855, 6.752, 6.98], [5.844, 1.339, 3.443], [0.552, 0.871, 4.2], [5.271, 6.15, 5.38], [3.601, 6.234, 8.115]], "O": [[3.943, 6.566, 0.217], [9.987, 6.009, 4.614], [0.214, 0.293, 9.468], [1.9, 2.377, 9.492], [7.713, 1.747, 6.833], [4.243, 9.265, 9.11], [0.843, 1.49, 6.935], [8.819, 2.387, 2.881], [3.248, 2.29, 4.876], [8.465, 9.77, 10.286], [4.735, 4.205, 3.617], [10.003, 3.103, 8.75], [3.484, 10.201, 4.345], [8.136, 0.103, 4.486], [5.492, 0.373, 6.2], [4.166, 1.538, 7.861], [2.837, 5.617, 4.915], [7.895, 8.95, 2.213], [1.836, 9.61, 7.327], [6.591, 3.249, 8.817], [8.624, 6.65, 2.66], [3.356, 8.128, 6.084], [5.955, 8.88, 3.635], [0.511, 2.441, 1.28], [2.804, 5.033, 2.289], [6.738, 0.545, 8.81], [1.511, 7.863, 9.826], [8.58, 1.876, 0.103], [7.841, 7.604, 4.919], [9.272, 3.471, 5.627], [4.514, 1.21, 0.048], [8.93, 4.592, 0.853], [4.204, 10.05, 1.768], [1.758, 3.694, 6.642], [6.582, 0.459, 1.046], [5.752, 2.99, 6.044], [0.355, 6.07, 1.955], [3.306, 2.435, 2.096], [6.199, 5.656, 9.963], [1.199, 3.423, 3.946]], "Sc": [[1.652, 9.695, 3.421], [9.413, 7.372, 6.343], [3.937, 9.85, 7.246], [2.157, 3.683, 0.836], [8.391, 3.608, 7.526], [1.059, 5.099, 5.521], [5.332, 7.571, 8.807], [7.383, 10.028, 6.845], [7.615, 2.2, 4.738]], "Si": [[7.529, 0.666, 10.201], [7.77, 8.482, 0.616], [6.16, 4.522, 2.687], [5.912, 4.035, 10.09], [3.485, 5.35, 9.548], [9.302, 6.075, 1.26]]}}, "structure_relaxed_by_dft": {"cubic_cell_side_angstrom": 10.46, "positions_angstrom": {"Al": [[6.718, 6.911, 6.174], [5.741, 4.434, 5.183], [10.278, 7.314, 3.323], [0.098, 2.237, 3.035], [8.572, 4.971, 4.996], [3.742, 6.42, 6.285], [9.801, 10.106, 5.003], [4.966, 9.905, 0.146], [4.602, 1.12, 4.794], [3.661, 2.157, 9.361], [0.348, 10.445, 7.68], [1.508, 2.125, 5.362], [7.123, 7.534, 3.298], [1.596, 8.267, 6.18], [8.191, 3.102, 1.405], [5.575, 6.683, 0.838], [4.289, 9.066, 3.24], [4.786, 1.42, 1.847], [1.094, 2.886, 7.97], [10.402, 1.971, 10.106], [1.665, 6.566, 8.579], [6.94, 10.307, 3.093], [4.045, 6.11, 3.579], [5.935, 1.873, 7.48], [3.041, 3.506, 3.511]], "Hf": [[0.026, 8.928, 0.05], [2.135, 6.917, 1.32]], "N": [[6.139, 8.307, 0.24], [0.414, 8.516, 4.679], [9.455, 9.564, 6.806], [0.688, 8.638, 1.885], [1.823, 5.262, 9.945], [5.861, 6.219, 2.535], [4.194, 3.862, 9.92], [6.372, 3.557, 1.265], [7.211, 4.269, 3.995], [3.22, 7.652, 2.904], [9.009, 7.367, 0.18], [6.384, 8.278, 7.326], [8.011, 5.609, 6.677], [0.852, 6.738, 6.969], [5.842, 1.337, 3.444], [0.552, 0.865, 4.198], [5.272, 6.15, 5.374], [3.592, 6.224, 8.104]], "O": [[3.941, 6.569, 0.21], [9.969, 6.006, 4.605], [0.21, 0.303, 9.461], [1.891, 2.381, 9.486], [7.721, 1.731, 6.83], [4.241, 9.254, 9.103], [0.836, 1.484, 6.922], [8.81, 2.372, 2.876], [3.25, 2.293, 4.882], [8.458, 9.765, 10.263], [4.734, 4.206, 3.625], [9.994, 3.106, 8.735], [3.481, 10.197, 4.349], [8.129, 0.096, 4.488], [5.492, 0.378, 6.195], [4.163, 1.534, 7.855], [2.835, 5.59, 4.911], [7.896, 8.953, 2.209], [1.835, 9.603, 7.32], [6.595, 3.24, 8.816], [8.608, 6.647, 2.657], [3.349, 8.112, 6.075], [5.949, 8.872, 3.626], [0.508, 2.43, 1.28], [2.814, 5.042, 2.29], [6.717, 0.549, 8.802], [1.49, 7.848, 9.819], [8.573, 1.878, 0.098], [7.828, 7.615, 4.924], [9.279, 3.465, 5.621], [4.505, 1.215, 0.05], [8.927, 4.584, 0.857], [4.201, 10.047, 1.772], [1.753, 3.692, 6.633], [6.577, 0.465, 1.05], [5.782, 2.998, 6.066], [0.356, 6.064, 1.961], [3.315, 2.445, 2.099], [6.196, 5.655, 9.958], [1.202, 3.417, 3.93]], "Sc": [[1.656, 9.68, 3.414], [9.403, 7.368, 6.335], [3.934, 9.843, 7.234], [2.15, 3.68, 0.859], [8.376, 3.605, 7.518], [1.046, 5.087, 5.504], [5.325, 7.555, 8.795], [7.376, 10.013, 6.812], [7.616, 2.193, 4.735]], "Si": [[7.52, 0.669, 10.19], [7.769, 8.478, 0.613], [6.157, 4.518, 2.69], [5.909, 4.032, 10.086], [3.483, 5.348, 9.54], [9.298, 6.073, 1.259]]}}, "run_times": ["melt and quench on the learned potential PET-MAD-S 1.6 (with VASP's single points, to correct its pressure), 6 runs (100 atoms): 3,905 to 5,639 s each on 4 vCPUs (AMD EPYC, Intel Xeon).", "r²SCAN+rVV10 relaxation in VASP, 6 runs (100 atoms): 325 to 526 s each on 16 vCPUs (AMD EPYC, Intel Xeon).", "r²SCAN response to a field in VASP, 4 runs (100 atoms): 715 to 1,695 s each on 16 vCPUs (AMD EPYC, Intel Xeon).", "r²SCAN+rVV10 force constants in VASP, 4 runs (100 atoms): 585 to 896 s each on 16 vCPUs (AMD EPYC, Intel Xeon).", "r²SCAN+rVV10 elastic constants in VASP, 6 runs (100 atoms): 843 to 1,989 s each on 16 vCPUs (AMD EPYC, Intel Xeon).", "HSE06 levels in VASP, 4 runs (100 atoms): 81 to 228 s each on 16 vCPUs (AMD EPYC, Intel Xeon).", "r²SCAN optical spectrum in VASP, 4 runs (100 atoms): 419 to 637 s each on 16 vCPUs (AMD EPYC, Intel Xeon)."]}